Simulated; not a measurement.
{"formula": "Y5GeSe4", "space_group": "Immm", "property": "orbital make-up of the electronic states", "method": {"name": "r²SCAN, with Löwdin's projections of the states", "program": "our DFT code", "known_error": "In our tests on 61 crystals, our DFT code and VASP agreed within 0.05 eV on a centre and 1 point on a share nine times in ten, but another choice of orbitals often changes a share by 10 to 60% of itself, and typically moves a centre by 0.1 eV, or by 0.3 for an early metal's d and 0.7 for a metal's p."}, "notes": ["Our DFT code projects the states on free atoms' orbitals, made orthogonal by Löwdin's method, and our own script averages over energy, so counts and shares are approximate.", "A shell's centre is the mean energy of the middle 80% of its filled states, over all its element's atoms, and its marks are the means around their 10% and 90% points. Its count includes its share of the bonds, so a formally empty shell has one too.", "Energies are from the Fermi level, and states are counted down to −17 eV. A shell may have gaps between its marks, so its centre is a mean and needn't be a level. Weight in a distant band can pull a mark far out, and the centre too.", "Densities of states are of both spins, and are converged to about 5%, except beside narrow peaks and in dips. Those at the Fermi level are averaged over about 0.1 eV, so beside a steep edge they take in its tail.", "The rest of the states lies in shells that aren't named, such as most elements' outer s, or in no orbital, as between the atoms. Most metals' empty p shells aren't projected on, so their neighbours' counts and shares take in part of that weight.", "The d shell of Y is wide enough to take in part of the neighbours' states, so its weight in the filled states and at the Fermi level can be too high.", "These states are calculated without spin–orbit coupling, which would split Se 4p.", "The remaining notes are on the crystal's structure and ground state.", "Another structure of this formula, one from Alexandria in space group I4/m, lies 19 meV per atom below the crystal."], "structure": {"cell": {"a": 4.105, "b": 5.777, "c": 20.497}, "sites": [["Y", "2a", 0, 0, 0], ["Y", "4i", 0, 0, 0.2007], ["Y", "4i", 0, 0, 0.4046], ["Ge", "2d", 0.5, 0, 0.5], ["Se", "4j", 0.5, 0, 0.1018], ["Se", "4j", 0.5, 0, 0.3003]], "relaxed_in": "r²SCAN", "starting_structure": "a calculated one from the Alexandria database"}, "values": {"filled_shells": {"Y 4d": {"electrons_per_atom": 2.1, "centre_eV": null, "lower_mark_eV": null, "upper_mark_eV": -0.4}, "Ge 4s": {"electrons_per_atom": 1.3, "centre_eV": -8.61, "lower_mark_eV": -8.9, "upper_mark_eV": -7.4}, "Ge 4p": {"electrons_per_atom": 3.3, "centre_eV": -2.13, "lower_mark_eV": -3.5, "upper_mark_eV": -1.3}, "Se 4p": {"electrons_per_atom": 4.6, "centre_eV": -5.13, "lower_mark_eV": -6.2, "upper_mark_eV": -4.2}}, "states_at_the_fermi_level_per_eV_per_atom": 0.38, "mean_states_per_eV_per_atom_in_ranges_from_the_fermi_level": {"−1.5 to 0 eV": 0.22, "−0.3 to 0 eV": 0.34, "0 to 0.3 eV": 0.44, "0 to 1.5 eV": 0.6}, "shares_at_the_fermi_level_percent": {"Y 4d": 83, "Se 4p": 7, "Ge 4p": 4, "the rest": 6}, "states_at_the_fermi_level_per_eV_per_atom_of_its_element": {"Y 4d": 0.62, "Ge 4s": 0.005, "Ge 4p": 0.14, "Se 4p": 0.068}}, "ground_state": {"method": "r²SCAN", "program": "our DFT code", "energy_above_hull_meV_per_atom": 19, "magnetic_order": "none"}, "notes_on_the_results": {"notes": ["Part of Y 4d lies far down, among the s bands, which pull its lower mark down to −10.0 eV, and can pull its centre too, which comes out at −3.63 eV, so neither is given as a value.", "Within 1.5 eV of the Fermi level the density of states, per eV and atom and averaged over about 0.1 eV, is highest (0.88) at the upper end of that range. Within 1.5 eV of the Fermi level it is lowest (0.13) at −1.25 eV."]}, "run_times": {"this_property": ["Our DFT code, r²SCAN single point with density of states (10 atoms, 9×9×9 k-mesh, 16×16×16 k-mesh for the density of states): 72 s on 16 vCPUs (AMD EPYC)."]}}